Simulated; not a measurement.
{"formula": "Rb2YBiO4", "space_group": "P2/m", "property": "refractive index and optical absorption", "method": {"name": "r²SCAN with spin–orbit coupling, by independent particles, with the shift that would give HSE06's gap without the coupling, and without excitons, local fields or phonons", "program": "dft", "known_error": "In our tests it missed 15 measured gaps of compounds of Tl, Pb or Bi by 0.4 eV on average, mostly too low, and eight refractive indices were 4% too high."}, "notes": ["Each transition is smeared by 0.1 eV, which limits how well an onset is placed.", "The remaining notes are on the crystal's structure and ground state.", "With spin–orbit coupling a gap in r²SCAN is usually too narrow, so it needn't be nearer the real one than the gap without."], "values": {"refractive_index_at_long_wavelengths": 2.09, "electronic_permittivity": 4.38, "refractive_index_at_589_nm": 2.19, "refractive_index_at_589_nm_by_polarisation": {"perpendicular to the ab plane": 2.09, "along b": 2.22, "along a": 2.26}, "birefringence_at_long_wavelengths": 0.151, "birefringence_at_589_nm": 0.167, "abbe_number": 14, "onset_of_direct_absorption_at_1_per_μm_eV": 3.01, "onset_above_band_gap_eV": 0.46, "onset_of_direct_absorption_at_10_per_μm_eV": 3.69, "direct_absorption_at_589_nm_per_μm": 0, "efficiency_of_an_ideal_solar_cell_0.5_μm_thick_by_direct_absorption_percent": 3.6}, "structure": {"cell": {"a": 6.168, "b": 3.542, "c": 6.824, "beta": 107.34}, "sites": [["Rb", "1a", 0, 0, 0], ["Rb", "1e", 0.5, 0.5, 0], ["Y", "1f", 0, 0.5, 0.5], ["Bi", "1g", 0.5, 0, 0.5], ["O", "2m", 0.215, 0, 0.6794], ["O", "2n", 0.2575, 0.5, 0.3136]], "relaxed_in": "r²SCAN", "starting_structure": "a calculated one from the Alexandria database"}, "ground_state": {"method": "r²SCAN", "program": "dft", "energy_above_hull_meV_per_atom": 69, "magnetic_order": "none"}, "notes_on_the_results": {"notes": ["Every transition is moved up by 0.64 eV, which without the coupling would make the least direct gap 3.41 eV, as in HSE06. The coupling narrows r²SCAN's least direct gap by 0.44 eV, to 2.33 eV, which the shift makes 2.98 eV. It narrows r²SCAN's band gap by 0.32 eV, and the same change turns the 2.87 eV in HSE06 into 2.55 eV.", "Some polarisation reaches 1 per μm at 2.98 eV, and at 3.21 eV all of them do, a spread of 0.24 eV. The first polarisation lies at 32° from a and the last along b, 90° apart.", "Up to 10 eV, the mean ε₂, smoothed by 0.1 eV, has peaks of 3.1 at 3.9 eV, 5.3 at 5.3 eV and 5.1 at 6.8 eV.", "Sunlight (AM1.5G) offers 5.6 mA/cm² above the band gap of 2.55 eV, of which a film 500 nm thick on a mirror, with no reflection at its front, absorbs 1.8 by direct transitions. With only the radiative loss of a perfect absorber with that gap, a film's efficiency would be 3.6%. With so indirect a gap a real film also absorbs with a phonon's help, as silicon does, and could be far more efficient.", "Without the coupling, by the same functional and shift, absorption would reach 1 per μm at 3.45 eV, which is 0.58 eV above its band gap of 2.87 eV; the spread between polarisations would be 0.90 eV; the index at 589 nm would be 2.13; the Abbe number would be 19.6; a film's efficiency would be 1.1%.", "The remaining notes are on the crystal's structure and ground state.", "Without spin–orbit coupling, a wide gap in r²SCAN of an oxide of Bi is typically within about 10% of the measured edge of absorption."]}, "run_times": {"this_property": ["r²SCAN single point (8 atoms, 72 k-points): 10 s on 4 vCPUs (Intel Xeon).", "HSE06 single point with band energies (8 atoms, 72 k-points, bands at 4 k-points): 18 s on 16 vCPUs (Intel Xeon).", "r²SCAN+SOC single point with band energies (8 atoms, 72 k-points, with a search for the band edges over many further k-points): 10 s on 16 vCPUs (Intel Xeon).", "r²SCAN+SOC single point with independent-particle optics (8 atoms, 180 k-points, 4,860-point k-mesh for the optics, 136 bands): 13 min on 16 vCPUs (Intel Xeon).", "r²SCAN single point with independent-particle optics (8 atoms, 180 k-points, 4,860-point k-mesh for the optics, 68 bands): 99 s on 16 vCPUs (Intel Xeon).", "r²SCAN single point with independent-particle optics (8 atoms, 120 k-points, 60-point k-mesh for the optics, 68 bands, k·p interpolation between the k-points): 37 s on 4 vCPUs (Intel Xeon).", "Together these used 4.2 vCPU-hours."]}}